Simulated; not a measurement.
{"formula": "Sr4Ru2O9", "space_group": "P321", "property": "altermagnetism and spin splitting", "method": {"name": "r²SCAN", "program": "dft", "known_error": "Its classing of a given order agreed with a second analysis for all 137 antiferromagnets in our tests, and r²SCAN overstated the largest splitting by 40% in the one metal that we set against photoemission (Yang et al., arXiv:2405.12575)."}, "notes": ["A mean splitting is over a k-mesh with points where symmetry allows no splitting, which in our tests made it typically 5% too low, and can hide most of a small one.", "The search can miss an order that alternates from cell to cell, which would be no altermagnet. In our tests on 166 altermagnets that such a search had put below all other sorts of order, a missed one cut that lead by over 25% in a quarter of them, and lay below the altermagnet in two.", "The remaining notes are on the crystal's structure and ground state.", "r²SCAN can choose the wrong magnetic order, or give one to a crystal that really has none."], "caution": "The crystal's structure or ground state is in some doubt; see the notes after the results.", "values": {"is_altermagnet": true, "largest_spin_moment_within_a_sphere_μB": 1.42, "wave_type": "g", "mean_splitting_in_the_top_1_eV_of_filled_states_eV": 0.004, "mean_splitting_in_the_bottom_1_eV_of_empty_states_eV": 0.003, "largest_splitting_in_those_filled_states_eV": 0.03, "is_clearly_below_other_sorts_of_order": true, "best_other_order_less_best_altermagnet_meV_per_magnetic_atom": 5.5}, "structure": {"cell": {"a": 9.653, "c": 8.107}, "sites": [["Sr", "3e", 0.3239, 0, 0], ["Sr", "3f", 0.3491, 0, 0.5], ["Sr", "6g", 0.018, 0.6819, 0.2466], ["Ru", "2c", 0, 0, 0.1717], ["Ru", "2d", "1/3", "2/3", 0.0728], ["Ru", "2d", "1/3", "2/3", 0.4146], ["O", "3e", 0.8456, 0, 0], ["O", "6g", 0.0096, 0.177, 0.7189], ["O", "6g", 0.1623, 0.5155, 0.2456], ["O", "6g", 0.1754, 0.684, 0.961], ["O", "6g", 0.1739, 0.6871, 0.5273]], "relaxed_in": "r²SCAN", "starting_structure": "a calculated one from the Materials Project"}, "ground_state": {"method": "r²SCAN", "program": "dft", "energy_above_hull_meV_per_atom": 0, "magnetic_order": "antiferromagnetic"}, "notes_on_the_results": {"notes": ["In the calculated order, spins are opposed in all of the Ru2–Ru3 pairs at 2.77 Å and in all of the Ru1–Ru1 pairs at 2.78 Å. An element's sites are numbered as they come in the structure. The real crystal's pattern can be another.", "It is an altermagnet, of g-wave type. No translation or inversion takes one spin's atoms to the other's, but a twofold rotation does. So the two spins' bands are split, with a sign that changes across four surfaces through Γ. Of the orders that were searched, the best that isn't an altermagnet lies 5.5 meV per Ru higher. That compares the best order of each sort on the structure and k-points of the search's rougher runs, and so leaves out what each gains by relaxing. Some planes of its magnetic atoms lie 4.8 Å apart, and with the spins reversed in every other period across those it would be no altermagnet. With no atom moved, that order lies 6.9 meV per Ru higher. The energy that is given for the best other order counts that one too.", "The splittings leave out spin–orbit coupling, and are between each band and the same band of the other spin at its k-point. The largest splitting found in the top 1 eV of the filled states is 0.030 eV, between −0.22 and −0.19 eV from the valence top, at a point near k = (0.3, 0.2, 0.2). Bands are paired in order of energy, which understates a splitting where they cross. Here k is in the reciprocal axes of the conventional cell.", "The remaining notes are on the crystal's structure and ground state.", "Without a U, the gap in r²SCAN of a compound with moments on an open d shell can be several times too narrow.", "The ground state leaves out spin–orbit coupling, which is strong on Ru, and can change or remove the moments, and with them the order and any gap."]}, "run_times": {"this_property": ["r²SCAN single point, 2 runs (spin-polarised): 33 s (45 atoms, 36 k-points) and 1.8 min (90 atoms, 18 k-points) on 16 vCPUs (AMD EPYC)."]}}